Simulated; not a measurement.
{"formula": "CdInAsS", "space_group": "R3m", "property": "point defect", "of": {"defect": "Y on Cd's site"}, "method": {"name": "r²SCAN+rVV10 supercell at one k-point, searched from several starting structures in PBEsol, corrected for its size, and set against HSE06's band edges", "program": "VASP 6.6.1, with our DFT code for the band edges and the permittivity, and pydefect 0.10.1 for the correction"}, "notes": ["Charges from +1 to −1 were calculated, in a supercell of 48 atoms whose images lie 11.2 Å apart. There, at one mean-value k-point, away from Γ, VASP relaxed nine defect structures with PBEsol, and then, with r²SCAN+rVV10, the best at each charge that the defect held. A relaxation stops, often at its first step in the second functional, once it is predicted to gain under 4 meV more in the first or 8 meV in the second, and that gain is counted. One that runs out of steps may have up to 50 meV left. The size correction (after Kumagai and Oba) uses a static permittivity of 11.4 to 12.4 by axis.", "Only the nearest neighbours are listed, so longer bonds may be left out."], "caution": "Some of these results are doubtful; see the notes after them.", "values": {"host_band_gap_eV": 0.91, "stable_charges": [1, 0], "transition_levels": [{"charges": "+1/0", "above_valence_band_eV": 0.91, "below_conduction_band_eV": 0.01, "kind": "shallow donor"}], "formation_energy_with_fermi_level_at_valence_band_top_eV": {"+1": 0.58, "0": 1.49}, "formation_energy_with_fermi_level_in_mid_gap_eV": 1.04, "growth_for_these_energies": {"favours_the_defect": "most", "chemical_potentials_from_elements_at_0_K_eV": {"Y": -3.71, "Cd": 0.0}, "in_equilibrium_with": ["the phases into which the crystal would decompose, in its place", "elemental Cd", "solid CdS from the Materials Project", "solid Y₂S₃ from the Materials Project"]}}, "structure": {"cell": {"a": 4.232, "c": 20.628}, "sites": [["Cd", "3a", 0, 0, 0], ["In", "3a", 0, 0, 0.4981], ["As", "3a", 0, 0, 0.8733], ["S", "3a", 0, 0, 0.3753]], "relaxed_in": "r²SCAN+rVV10", "starting_structure": "a calculated one, made by putting other elements into a structure from the Materials Project or the Crystallography Open Database and relaxing it with the learned potential PET-OMat"}, "ground_state": {"method": "r²SCAN+rVV10", "program": "our DFT code", "energy_above_hull_meV_per_atom": 20, "magnetic_order": "none"}, "notes_on_the_results": {"notes": ["Aligned by the mean electrostatic potential, HSE06's valence-band top lies 0.19 eV below r²SCAN+rVV10's, and its conduction-band bottom 0.21 eV above r²SCAN+rVV10's, whose gap is 0.52 eV with the supercell's settings. Unless it is said below, a deep level stays put while those edges move, so its depth changes by that edge's shift.", "The level (+1/0) is shallow: no deeper state of its electron was found by a search that began in PBEsol, and a hydrogen-like model with a calculated band mass of 0.089 free-electron masses binds it by under 0.01 eV.", "At a charge of +1, it has 3 S at 2.63 Å and 1 As at 2.78 Å, where Cd had 3 S at 2.59 Å and 1 As at 2.61 Å.", "These energies put the crystal 20 meV per atom above its competing phases of other formulas, which is within the functional's error, so it is taken as level with them, which narrows the chemical potentials' range or fixes them.", "At a charge of −1 the extra electrons spread widely from each of the search's usual starting structures that settled in PBEsol, whose conduction band lies too low. So three distorted starting structures were relaxed again at a k-point where that band lies 0.61 eV higher. The lowest structure that kept those electrons localised was relaxed in r²SCAN+rVV10 at the usual k-point, and kept them there too.", "With the Fermi level at the valence-band top, the formation energy is 4.32 eV at a charge of −1. By these runs that charge is never stable, and in a larger cell the defect may not keep it.", "The remaining notes are on the crystal's structure and ground state.", "At its size, the gap in r²SCAN+rVV10 is typically 20 to 40% too narrow, by our tests, and can be under half the real one."], "on_the_method": {"known_error": "Twenty donors' levels were 0.15 eV from measured ones on average, but the seven deeper than 0.1 eV were 0.4 off and the worst 1.4; formation energies were 0.5 eV off for Schottky and Frenkel pairs, nearly all in halides, and a like calculation of neutral oxygen vacancies was 0.8 eV off."}}, "run_times": {"this_property": ["Our DFT code, r²SCAN single point, 2 runs (4 atoms): 3 s (108 k-points) and 4 s (392 k-points) on 4 vCPUs.", "Our DFT code, r²SCAN single point with band energies, 4 runs (4 atoms, 242 k-points): from 5 s (bands at 19 k-points) to 9 s (bands at 150 k-points) on 4 vCPUs (Intel Xeon), summing to 28 s.", "Our DFT code, HSE06 single point with band energies (4 atoms, 196 k-points, bands at 1 k-point): 35 s on 16 vCPUs (AMD EPYC).", "Our DFT code, r²SCAN single point with band energies (4 atoms, 196 k-points, bands at 4 k-points): 7 s on 4 vCPUs (AMD EPYC).", "Our DFT code, r²SCAN DFPT Γ-point phonons, permittivity and Born charges with their ground state (4 atoms, 392 k-points, further k-points of its own for the field's response): 40 s on 16 vCPUs (AMD EPYC).", "pydefect, finite-size charge corrections, 9 runs: 2 to 3 s each on 4 vCPUs (AMD EPYC), summing to 21 s.", "Its runs, timed or not, include those on the perfect crystal, and any on an element, but not those behind its hull of competing phases."]}}